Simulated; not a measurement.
{"formula": "RbFeMo2O8", "space_group": "P-3m1", "property": "relaxed structure and ground state", "method": {"name": "r²SCAN+rVV10", "program": "dft", "in_general": "The crystal is relaxed with density functional theory in a plane-wave PAW code, using r²SCAN+rVV10, with spin. That is r²SCAN, a meta-GGA functional, with the nonlocal rVV10 term for dispersion forces. DFT starts from a learned potential's guess (PET-MAD or PET-OMat) where that lies near the starting structure, and from the starting structure too where the guess goes far. A few collinear magnetic orders are tried wherever a moment survives, and the relaxation keeps the starting symmetry unless such an order lowers it. All this is at 0 K, for perfectly ordered crystals, without zero-point energy, spin–orbit coupling or a Hubbard U."}, "structure": {"cell": {"a": 5.681, "c": 7.297}, "sites": [["Rb", "1a", 0, 0, 0], ["Fe", "1b", 0, 0, 0.5], ["Mo", "2d", "1/3", "2/3", 0.2619], ["O", "2d", "1/3", "2/3", 0.0257], ["O", "6i", 0.1618, 0.8382, 0.3385]], "relaxed_in": "r²SCAN+rVV10", "starting_structure": "a calculated one from the Materials Project", "before_relaxation": {"space_group": "P-3m1", "cell": {"a": 5.788, "c": 7.877}, "sites": [["Rb", "1a", 0, 0, 0], ["Fe", "1b", 0, 0, 0.5], ["Mo", "2d", "1/3", "2/3", 0.2791], ["O", "2d", "1/3", "2/3", 0.0568], ["O", "6i", 0.1614, 0.8386, 0.3486]]}}, "values": {"volume_Å3_per_atom": 17.0, "density_g_per_cm3": 3.76, "formation_energy_eV_per_atom": -2.089, "cohesive_energy_eV_per_atom": 5.47, "band_gap_eV": 2.11, "least_direct_gap_eV": 2.15, "magnetic_order": "antiferromagnetic", "net_spin_moment_μB_per_formula_unit": 0.0, "largest_atomic_spin_moment_μB": 3.93}, "notes_on_the_results": {"notes": ["Relaxed RbFeMo₂O₈: space group P-3m1, 12 atoms in the primitive cell, 17.00 Å³ per atom, 3.76 g/cm³", "Neighbours: Rb has 12 O (6 at 2.94 and 6 at 3.29 Å). Fe has 6 O at 1.98 Å [FeO₆ octahedron]. Mo has 4 O (1 at 1.72 and 3 at 1.78 Å) [MoO₄ tetrahedron]. O1 has 1 Mo at 1.72 Å and 3 Rb at 3.29 Å. O2 has 1 Mo at 1.78 Å, 1 Fe at 1.98 Å (Mo–O–Fe 162°) and 1 Rb at 2.94 Å. The shortest Rb–Fe distance is 3.65 Å, Fe–Mo 3.71 Å and Rb–Mo 3.80 Å.", "Formation energy: −2.089 eV per atom, from bcc Rb (space group Im-3m), ferromagnetic bcc Fe (space group Im-3m), bcc Mo (space group Im-3m) and O₂ molecules.", "Magnetism: antiferromagnetic, with no net moment. Spins are opposed in 2/3 of the Fe–Fe pairs at 5.68 Å and in all at 7.30 Å. The spins form alternating (011) layers, 4.1 Å apart. The moments within atomic spheres, whose radii are about 0.4 of each atom's shortest bond and so grow with it, are Fe ±3.93, O2 ±0.07 μB.", "This is the lowest state found from nine collinear starts. On the structure relaxed from parallel spins, rougher runs with fewer k-points give the states these energies in meV per Fe, by the share of Fe–Fe pairs that are opposed: this order (2/3 at 5.68 Å and all at 7.30 Å), −4.6; 2/3 at 5.68 Å and none at 7.30 Å, −4.4; none at 5.68 Å and all at 7.30 Å, −0.1; parallel, 0. With the full k-points, and relaxed only where that promised a gain, this state lies 4.4 meV per Fe below parallel spins. Relaxing this order promised next to no gain, so its structure is the one to which the parallel start relaxed. The list leaves out the state without moments, which lies at +2083.", "Band gap (r²SCAN+rVV10): 2.11 eV, indirect. The least direct gap is 2.15 eV. That is in the zone of the magnetic cell, which is twice as large as the crystal's primitive cell and folds its bands."]}, "run_times": {"this_calculation": ["r²SCAN+rVV10 single point, 7 runs: from 5 s (12 atoms, 36 k-points, light settings) to 16 s (12 atoms, 144 k-points, spin-polarised, light settings) on 4 vCPUs, summing to 70 s.", "r²SCAN+rVV10 single point, 8 runs (spin-polarised): from 5 s (12 atoms, 240 k-points) to 15 s (24 atoms, 72 k-points, light settings) on 16 vCPUs (AMD EPYC), summing to 68 s.", "r²SCAN+rVV10 relaxation, 3 runs (spin-polarised): from 6 s (12 atoms, 48 k-points, 7 steps) to 12 s (24 atoms, 24 k-points, 8 steps) on 16 vCPUs (AMD EPYC), summing to 24 s.", "r²SCAN+rVV10 single point with band energies, 3 runs (24 atoms, 144 k-points, spin-polarised): from 18 s (bands at 15 k-points) to 96 s (bands at 75 k-points) on 16 vCPUs, summing to 2.4 min.", "Together these used 67 vCPU-minutes."]}}